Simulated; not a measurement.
{"formula": "ZnTa2O6", "space_group": "Imm2", "property": "band gap under pressure", "method": {"name": "r²SCAN, from cells of slightly less and more volume with the shape and atoms relaxed, at 0 K", "program": "dft", "known_error": "In our tests of r²SCAN on nine mostly stiff crystals without moments, the gap's dE/d ln V was on average 1.0 eV from the measured one and its dE/dP 7 meV per GPa, though a soft crystal's error per GPa can be many times that."}, "notes": ["The slopes leave out spin–orbit coupling, which can change them.", "The remaining notes are on the crystal's structure and ground state.", "In a wide-gap oxide of Ti, V, Nb, Ta, Mo or W, the gap in r²SCAN is typically 0 to 15% below the measured edge of absorption, by our tests."], "structure": {"cell": {"a": 5.625, "b": 7.483, "c": 5.152}, "sites": [["Zn", "2a", 0, 0, 0], ["Ta", "4d", 0, 0.2562, 0.468], ["O", "2a", 0, 0, 0.6196], ["O", "2b", 0, 0.5, 0.352], ["O", "8e", 0.2277, 0.1842, 0.1815]], "relaxed_in": "r²SCAN", "starting_structure": "a calculated one from the Alexandria database"}, "values": {"gap_slope_with_pressure_meV_per_GPa": 16.2, "gap_slope_with_log_volume_eV": -3.11, "least_direct_gap_slope_with_log_volume_eV": -3.55, "hydrostatic_bulk_modulus_GPa": 192}, "ground_state": {"method": "r²SCAN", "program": "dft", "energy_above_hull_meV_per_atom": 47, "band_gap_eV": 3.4, "band_gap_with_spin_orbit_eV": 3.34, "magnetic_order": "none"}, "notes_on_the_results": {"notes": ["With 2% less and more volume (steps of 0.02 in ln V), and the shape and atoms relaxed, the pressure changes by +3.95 and −3.72 GPa, which is a bulk modulus of 192 GPa. Each 1% of volume changes a by 0.26%, b by 0.35% and c by 0.38%.", "The r²SCAN gap changes by +66 meV when squeezed and by −59 meV when stretched, so dE/d ln V is −3.11 eV and dE/dP is 16.2 meV per GPa.", "The least direct gap changes by +75 meV when squeezed and by −67 meV when stretched, so its dE/d ln V is −3.55 eV and its dE/dP is 18.5 meV per GPa.", "The remaining notes are on the crystal's structure and ground state.", "The crystal lies 47 meV per atom above another structure of this formula, a measured one (COD 2002311) in space group Pbcn."]}, "run_times": {"this_property": ["r²SCAN relaxation in a fixed cell, 6 runs (9 atoms, 7×7×7 k-mesh): from 8 s (2 steps) to 16 s (5 steps) on 16 vCPUs, summing to 70 s.", "r²SCAN single point with band energies, 3 runs (9 atoms, bands at 55 k-points): from 10 s (75 k-points) to 11 s (96 k-points) on 4 vCPUs (AMD EPYC), summing to 31 s.", "Together these used 21 vCPU-minutes."]}}